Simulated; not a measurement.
{"material": "amorphous As₄₈In₁₇Se₃₅", "nominal_atomic_percent": {"As": 48.0, "In": 17.0, "Se": 35.0}, "how_its_cells_were_made": "A learned potential (a NEP) cooled 6 melts of about 100 atoms (starting temperature 1200 K) at 0.7 K/ps, under 0.3 GPa, and another, PET-MAD, annealed them. VASP, in r²SCAN+rVV10 without spin, then relaxed each glass's atoms and volume at 0 K. The melts were cooled under a load, which was chosen to bring six trial glasses near their measured densities. So fast a quench leaves more disorder than a real glass has, and the composition may really crystallise or unmix.", "cells": 6, "density": {"method": "The volume that VASP's r²SCAN+rVV10 gave after the learned potential's quench.", "known_error": "It was about 4% under the measured density in 32 chalcogenide glasses and films.", "g_per_cm3": 5.1}, "thermal_conductivity": {"method": "Calculated by the harmonic theory of Allen and Feldman, in r²SCAN+rVV10 without spin, by our plane-wave PAW DFT code. That relaxed each cell's atoms again at its volume, to 0.003 eV/Å, and found its force constants by perturbation theory, at 300 eV and Γ. They were interpolated to 4×4×4 wavevectors, with the long-ranged forces of the Born charges. A mode's diffusivity sums its couplings to the others by the heat flux, and we gave that sum's delta function a Gaussian's standard deviation of 0.42 to 0.46 meV, which is four spacings of the lower half of the modes. The modes have Bose–Einstein statistics, and the structure is frozen at every temperature. Anharmonicity, the long free paths of sound waves, any electrons' heat and a film's interfaces are left out.", "known_error": "It usually reads low, and it failed its check on changes. For about 35 chalcogenide glasses and films at room temperature, it gave a median of about 0.75 of the measured value, and 0.6 to 1.15 for eight in ten. Most bulk selenides read about 0.7, as did Ge₂Sb₂Te₅, the best-measured film, while one laboratory's films and two Te-rich glasses mostly read high. It followed the changes among bulk Ge–Ga–Se glasses, but among like tellurides it did worse than assuming none. Other temperatures are unchecked, and many such glasses soften or crystallise below 600 K.", "numerical_tests": "In tests on about ten chalcogenide cells, another k-point moved the value at 300 K by up to 4%, and the recommended 500 eV by about 1% at most. Leaving out the Born charges' forces lowered it by 2 to 6%. VASP's force constants, with our own sum, gave 7% more in one cell. Twice the atoms moved GeSe₂'s by −1 ± 3%.", "at_300_k_w_per_m_k": 0.17, "its_standard_error_over_the_cells": 0.002, "by_cell_at_300_k_w_per_m_k": {"1": 0.173, "2": 0.17, "3": 0.167, "4": 0.179, "5": 0.17, "6": 0.162}, "thermal_diffusivity_at_300_k_mm2_per_s": 0.117, "by_temperature_w_per_m_k": {"100 K": 0.152, "150 K": 0.163, "200 K": 0.167, "250 K": 0.169, "300 K": 0.17, "400 K": 0.171, "500 K": 0.172, "600 K": 0.172}}, "minimum_thermal_conductivity": {"method": "Cahill and Pohl's formula, for comparison, with the speeds of sound from Voigt's averages of VASP's r²SCAN+rVV10 elastic constants. For those a learned potential proposed how the ions follow a strain.", "known_error": "It reads high. For about 35 chalcogenides, the value at 300 K was a median 1.3 times the measured one, and 1.1 to 2.1 for eight in ten. Such cells' Young's moduli average about 14% under the measured ones, so the speeds are probably a little low.", "longitudinal_and_transverse_speeds_km_per_s": [2.64, 1.4], "at_300_k_w_per_m_k": 0.33, "at_high_temperature_w_per_m_k": 0.34}, "thermodynamics": {"method": "Our harmonic sums over the same r²SCAN+rVV10 modes of our DFT code, at constant volume.", "known_error": "They weren't checked against measurements. They leave out anharmonicity, expansion, the glass transition and the configurational entropy.", "heat_capacity_j_per_g_k": {"100 K": 0.212, "150 K": 0.252, "200 K": 0.271, "250 K": 0.281, "300 K": 0.286, "400 K": 0.292, "500 K": 0.295, "600 K": 0.297}, "vibrational_entropy_at_300_k_j_per_k_and_mole_of_atoms": 40.7, "zero_point_energy_mev_per_atom": 25.9}, "vibrations": {"method": "Our sums over the same harmonic r²SCAN+rVV10 modes and Allen–Feldman diffusivities of our DFT code, with the cells pooled. A participation ratio is 1 where all atoms share a mode's energy equally.", "known_error": "They weren't checked against measurements. In four cells of various glasses, VASP's wavenumbers agreed within about 5 cm⁻¹ (root mean square). So small a cell describes the lowest band poorly, and overstates a localised mode's participation ratio.", "columns": ["per cent of the modes", "their mean diffusivity in mm²/s", "per cent of the conductivity at 300 K", "their mean participation ratio at Γ", "per cent of the infrared intensity at Γ, by the Born charges of every cell"], "by_wavenumber_per_cm": {"0 to 20": [1.7, 0.546, 8.4, 0.33, 0.2], "20 to 40": [7.7, 0.317, 21.9, 0.47, 2.0], "40 to 60": [10.5, 0.232, 21.8, 0.46, 3.0], "60 to 80": [10.2, 0.174, 15.9, 0.45, 3.8], "80 to 100": [8.7, 0.133, 10.3, 0.43, 5.2], "100 to 120": [7.2, 0.091, 5.8, 0.35, 5.5], "120 to 140": [5.8, 0.066, 3.3, 0.28, 7.2], "140 to 160": [6.2, 0.052, 2.8, 0.21, 12.9], "160 to 180": [6.2, 0.043, 2.3, 0.18, 14.5], "180 to 200": [5.8, 0.037, 1.8, 0.16, 14.4], "200 to 220": [9.0, 0.033, 2.5, 0.2, 13.3], "220 to 240": [9.7, 0.025, 2.0, 0.18, 9.1], "240 to 260": [8.3, 0.018, 1.2, 0.13, 6.3], "260 to 280": [2.8, 0.006, 0.1, 0.05, 2.3], "280 to 300": [0.2, 0.001, 0.0, 0.03, 0.2]}}, "dielectric_response": {"method": "Perturbation theory in r²SCAN+rVV10 by our DFT code, on one shifted k-point, with the ions' part from the harmonic modes at Γ. One soft mode can dominate that part in a cell, so these are medians over every cell.", "known_error": "These weren't checked against measurements, and defect levels in a quenched cell's gap can inflate them. In 99 chalcogenide cells the electronic constant was a median 6% above that of a method in VASP, and the static one 9%. In cells 1, 2, 4, 5 and 6, the program warned that the k-points may be too few for this response.", "electronic_dielectric_constant": 11.2, "static_dielectric_constant": 19.1, "mean_born_charges_e": {"As": 0.3, "In": 3.22, "Se": -1.98}}, "run_times": ["r²SCAN+rVV10 relaxation, perturbation theory with a field and Allen–Feldman sums in our DFT code, 6 runs (98 to 102 atoms): 882 to 1,144 s each on 16 vCPUs (AMD EPYC)."]}